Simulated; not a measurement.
{"reaction": "Be(OiPr)2 → Be(OiPr) + OiPr", "what": "Loss of OiPr from diisopropoxoberyllium as a radical, in the gas", "ligands": {"OiPr": "isopropoxo"}, "about": "Each species is calculated as one uncharged molecule in vacuum, in its lowest form found, whatever its form in a real solid, liquid or vapour. Molecules are chosen to fill series, and some have never been made.", "series": ["Loss of OiPr from M(OiPr)2 as a radical, in the gas", "Loss of X from BeX2 as a radical, in the gas"], "method": {"program": "The DFT code, in Gaussian basis sets, with all electrons and scalar relativity (X2C).", "structures": "Shapes, conformers and spins were searched with the learned potential OrbMol-v2. The lowest few of each spin were then relaxed in PBE0-D3(BJ), which also gave the harmonic vibrations. That used x2c-TZVPPall on C and H, and the energies' basis on other atoms.", "energies": "Single points on those structures, each with a search for lower electronic states, in x2c-TZVPPall (quadruple zeta from K on) with added diffuse functions, and with no counterpoise correction. Open shells are unrestricted, and so is a singlet where that lowers it. Each species has the spin that is lowest in ωB97M-V, which is the main method. ωB97M(2) is a double hybrid.", "CCSD(T)": "On restricted Hartree–Fock orbitals, in x2c-TZVPPall, plus MP2's change on going to x2c-QZVPPall with added diffuse functions. Hf to Hg instead have cc-pwCVTZ-PP and cc-pwCVQZ-PP, with core potentials. The valence is correlated, with any shells just under it, and the rest is frozen. It isn't extrapolated to a complete basis.", "thermal_terms": "An ideal gas at 1 bar, of rigid rotors with PBE0-D3(BJ)'s unscaled harmonic vibrations. The entropy of modes under about 100 cm⁻¹ is damped by Grimme's formula. Only one conformer counts, so entropies and free energies of floppy molecules are rough. All the methods share these terms, and the spin–orbit shift.", "charges_and_bond_orders": "Intrinsic charges and spin populations come from the DFT code's own form of intrinsic atomic orbitals, and bond orders are Wiberg–Mayer indices in similar orbitals.", "spin_orbit_coupling": "Only degenerate radicals' first-order lowering is counted, from their PBE0 orbitals, or for a free atom from the DFT code's built-in PBE atom."}, "check_against_measurements": "This reaction counts as unchecked, as the check had too few cases like it. On 36 measured main-group bond enthalpies (nearly all to H, halogens or alkyls, and none of them to Ga or In), ωB97M-V is off by a mean of 10 kJ/mol (3.1%), and passes the marks that were set beforehand.", "check_of_the_search": "Of 139 random reactions that were searched again, with 2.5 times the effort and other random starts, 0 of 263 species and 2 of 32 saddles came out over 4 kJ/mol lower. The largest fall in a barrier was 41 kJ/mol (13%). The reaction enthalpies moved by a mean of 0.1 kJ/mol (0.04%). That leaves out 1 whose repeat hadn't ended.", "products_less_reactants": {"enthalpy_at_298_K_kJ_per_mol": {"ωB97M-V": 522.7, "PBE0-D3(BJ)": 491.6, "r²SCAN-D4": 485.0, "ωB97M(2)": 510.3, "CCSD(T)": 523.6}, "agreement": "The 5 values agree on its sign. They span 39 kJ/mol, or 7% of ωB97M-V's.", "its_parts_kJ_per_mol": {"ωB97M-V electronic energy": 534.7, "spin–orbit shift": 0.0, "PBE0-D3(BJ) zero-point energy": -12.9, "heating to 298 K": 0.9}, "PBE0-D3(BJ)_entropy_at_298_K_J_per_mol_K": 173, "ωB97M-V_Gibbs_energy_at_1_bar_kJ_per_mol": {"298 K": 471, "500 K": 433, "700 K": 395}, "D3(BJ)_dispersion's_part_of_PBE0's_value_kJ_per_mol": 6.2}, "the_broken_bond_in_PBE0-D3(BJ)": {"ligand": "OiPr", "distances_Å": {"Be–O": 1.415}, "bond_order": 0.44, "relaxed_force_constant_N_per_m": 404, "ligand's_intrinsic_charge_e": -0.83, "ligand's_Bader_charge_e": -0.86, "electronic_energy_to_part_the_unrelaxed_fragments_kJ_per_mol": 512, "their_relaxation_afterwards_kJ_per_mol": {"the rest": -5, "the ligand": -4}}, "ceilings_on_the_rate": {"method": "A rough ceiling, as no path was searched: the equilibrium constant, times the rate at which the two products would rejoin if every collision of hard spheres 5 Å across did so, and at most kT/h. A barrier to rejoining, a change of spin or the need to line up makes the real rate lower, perhaps by powers of ten. It's the forward rate alone, in the high-pressure limit, so a small molecule at a reactor's pressure can be far slower, and a surface far faster. The rates aren't checked against measurements, and an error of 10 kJ/mol changes one 8-fold at 300 °C. The methods share their entropies, whose error can be tenfold too, and isn't in the spread.", "200 °C": {"log10_of_the_rate_per_s": {"ωB97M-V": -38.6, "PBE0-D3(BJ)": -35.1, "r²SCAN-D4": -34.4, "ωB97M(2)": -37.2, "CCSD(T)": -38.6}, "spread_across_methods_in_powers_of_ten": 4.3, "in_ωB97M-V": {"set_by": "the products' parting", "ΔH_kJ_per_mol": 521, "log10_of_the_prefactor_of_exp(−ΔH/RT)_per_s": 19.0}}, "300 °C": {"log10_of_the_rate_per_s": {"ωB97M-V": -28.4, "PBE0-D3(BJ)": -25.6, "r²SCAN-D4": -25.0, "ωB97M(2)": -27.3, "CCSD(T)": -28.5}, "spread_across_methods_in_powers_of_ten": 3.5, "in_ωB97M-V": {"set_by": "the products' parting", "ΔH_kJ_per_mol": 521, "log10_of_the_prefactor_of_exp(−ΔH/RT)_per_s": 19.0}}, "400 °C": {"log10_of_the_rate_per_s": {"ωB97M-V": -21.3, "PBE0-D3(BJ)": -18.9, "r²SCAN-D4": -18.4, "ωB97M(2)": -20.3, "CCSD(T)": -21.4}, "spread_across_methods_in_powers_of_ten": 3.0, "in_ωB97M-V": {"set_by": "the products' parting", "ΔH_kJ_per_mol": 519, "log10_of_the_prefactor_of_exp(−ΔH/RT)_per_s": 19.0}}}, "species": [{"species": "Be(OiPr)2", "name": "diisopropoxoberyllium", "formula": "C6H14BeO2", "spin": "singlet", "starts_relaxed": {"by the learned potential": 32, "by DFT, until clearly higher": 3}, "in_PBE0-D3(BJ)": {"bonds_to_the_centre": [{"ligand": "OiPr", "count": 2, "distances_Å": {"Be–O": 1.415}, "bond_order": 0.44, "relaxed_force_constant_N_per_m": 404, "ligand's_intrinsic_charge_e": -0.83}], "angles_degrees": {"O–Be–O": [176]}, "centre's_charge_e": {"intrinsic": 1.65, "Bader": 1.72}, "dipole_moment_D": 1.28, "highest_filled_level_eV": -7.63, "orbital_gap_eV": 7.34, "zero_point_energy_kJ_per_mol": 521.6, "entropy_at_298_K_J_per_mol_K": 458, "strongest_harmonic_infrared_bands_[cm⁻¹,km/mol]": [[1172, 75], [1367, 162], [1568, 996], [3005, 75], [3122, 142]], "atoms_Å": "Be 0.000 0.000 0.000; C -2.269 -2.193 1.605; C -0.874 -1.661 1.873; C 0.195 -2.690 1.553; O -0.671 -0.483 1.149; H -2.369 -2.480 0.555; H -2.478 -3.069 2.223; H -3.014 -1.428 1.824; H -0.801 -1.406 2.938; H 1.189 -2.287 1.753; H 0.141 -2.974 0.497; H 0.067 -3.593 2.153; C 2.162 2.345 -1.201; C 1.836 0.940 -1.671; C 2.922 -0.050 -1.291; O 0.597 0.536 -1.165; H 3.090 2.703 -1.651; H 1.359 3.032 -1.470; H 2.280 2.362 -0.114; H 1.748 0.954 -2.765; H 2.661 -1.053 -1.632; H 3.880 0.226 -1.736; H 3.048 -0.074 -0.205"}}, {"species": "Be(OiPr)", "name": "isopropoxoberyllium", "formula": "C3H7BeO", "spin": "doublet", "⟨S²⟩_in_ωB97M-V": 0.751, "starts_relaxed": {"by the learned potential": 24, "by DFT, until clearly higher": 1}, "in_PBE0-D3(BJ)": {"bonds_to_the_centre": [{"ligand": "OiPr", "count": 1, "distances_Å": {"Be–O": 1.376}, "bond_order": 0.4, "relaxed_force_constant_N_per_m": 583, "ligand's_intrinsic_charge_e": -0.94}], "centre's_charge_e": {"intrinsic": 0.93, "Bader": 0.88}, "centre's_intrinsic_spin_population": 0.93, "dipole_moment_D": 1.41, "highest_filled_level_eV": -5.6, "orbital_gap_eV": 4.17, "zero_point_energy_kJ_per_mol": 260.8, "entropy_at_298_K_J_per_mol_K": 331, "strongest_harmonic_infrared_bands_[cm⁻¹,km/mol]": [[1372, 121], [1407, 34], [1476, 368], [3131, 52], [3137, 45]], "atoms_Å": "Be 0.000 0.000 0.000; C 1.397 1.233 -3.030; C 1.112 -0.168 -2.524; C 0.143 -0.913 -3.422; O 0.610 -0.111 -1.228; H 1.839 1.200 -4.027; H 0.471 1.810 -3.080; H 2.089 1.748 -2.362; H 2.056 -0.726 -2.489; H -0.051 -1.912 -3.030; H 0.548 -1.008 -4.431; H -0.806 -0.374 -3.479"}}, {"species": "OiPr", "name": "isopropoxyl radical", "formula": "C3H7O", "smiles": "CC(C)[O]", "spin": "doublet", "⟨S²⟩_in_ωB97M-V": 0.754}], "run_times": ["search over shapes, conformers and spins, with the learned potential OrbMol-v2, 3 runs (11 to 23 atoms): 14 to 101 s each on 4 vCPUs (AMD EPYC).", "PBE0-D3(BJ) relaxations and vibrations, in the DFT code (23 atoms): 206 s on 8 vCPUs (AMD EPYC).", "single points in four functionals, with PBE0's charges and bond orders, in the DFT code (23 atoms): 121 s on 8 vCPUs (AMD EPYC).", "PBE0-D3(BJ) relaxations and vibrations, in the DFT code, 2 runs (11 to 12 atoms): 35 to 110 s each on 4 vCPUs (AMD EPYC).", "single points in four functionals, with PBE0's charges and bond orders, in the DFT code, 2 runs (11 to 12 atoms): 49 to 68 s each on 4 vCPUs (AMD EPYC).", "CCSD(T) in a triple-zeta basis, and MP2 in a quadruple-zeta one, in the DFT code (23 atoms): 307 s on 32 vCPUs (AMD EPYC).", "CCSD(T) in a triple-zeta basis, and MP2 in a quadruple-zeta one, in the DFT code, 2 runs (11 to 12 atoms): 95 to 128 s each on 8 vCPUs (AMD EPYC).", "PBE0-D3(BJ) single points of the two unrelaxed fragments, in the DFT code (11 atoms): 12 s on 8 vCPUs (AMD EPYC)."]}